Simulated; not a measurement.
{"formula": "Ca2Al2SnSi6O18(OH)2·2H2O", "space_group": "P2_1/c", "property": "Mössbauer parameters", "of": {"nucleus": "119Sn"}, "method": {"name": "r²SCAN", "program": "dft", "known_error": "In our tests its isomer shifts missed 27 measured ones by 0.12 mm/s on average, and its splittings were typically a quarter off, and too large for tin(II)."}, "notes": ["The parameters are for atoms at rest. Velocities are for the γ ray of 23.87 keV. The splitting has the sign of eQVzz, for the excited level's tabulated quadrupole moment Q of −132 mb (Stone, IAEA, INDC(NDS)-0833, 2021).", "The isomer shift is against CaSnO₃ or SnO₂, from the density at the nucleus by a straight line that is fitted to the measured shifts of 27 sites. How well it ranks similar crystals hasn't been tested.", "Spin–orbit coupling is left out, which can move the gradients at and beside Sn. In our tests it moved some heavy elements' by next to nothing, and Bi's in Bi₂Se₃ by over half.", "The remaining notes are on the crystal's structure and ground state.", "The gap in r²SCAN is typically 20 to 30% too narrow, by our tests."], "values": {"sites": {"Sn": {"isomer_shift_mm_per_s": -0.14, "quadrupole_splitting_mm_per_s": 0.6, "Vzz_1e21_V_per_m2": -6.64, "asymmetry": 0.74, "Vzz_axis": "towards a neighbouring O"}}}, "structure": {"cell": {"a": 7.468, "b": 7.732, "c": 15.802, "beta": 101.2}, "sites": [["Ca", "4e", 0.0018, 0.1867, 0.7991], ["Al", "4e", 0.3159, 0.5257, 0.2295], ["Sn", "2a", 0, 0, 0], ["H", "4e", 0.1663, 0.5268, 0.8787], ["H", "4e", 0.2113, 0.6356, 0.3591], ["H", "4e", 0.2815, 0.0135, 0.3093], ["Si", "4e", 0.2877, 0.6717, 0.0445], ["Si", "4e", 0.3088, 0.1483, 0.1663], ["Si", "4e", 0.3338, 0.216, 0.4923], ["O", "4e", 0.1415, 0.0241, 0.1241], ["O", "4e", 0.1554, 0.007, 0.3184], ["O", "4e", 0.1654, 0.6963, 0.4795], ["O", "4e", 0.162, 0.1701, 0.9459], ["O", "4e", 0.1782, 0.6068, 0.2984], ["O", "4e", 0.2288, 0.6476, 0.1369], ["O", "4e", 0.2357, 0.1875, 0.7143], ["O", "4e", 0.2701, 0.0141, 0.4931], ["O", "4e", 0.4114, 0.223, 0.0912], ["O", "4e", 0.4502, 0.0399, 0.237], ["O", "4e", 0.4964, 0.227, 0.4381]], "relaxed_in": "r²SCAN", "starting_structure": "a measured one from the Crystallography Open Database"}, "ground_state": {"method": "r²SCAN", "program": "dft", "energy_above_hull_meV_per_atom": 0, "magnetic_order": "none"}, "notes_on_the_results": {"notes": ["By Löwdin's projections, Sn's valence shell holds 0.76 s and 1.41 p electrons, of which the p orbital along the axis of Vzz holds 0.48 electrons, and the two across it 0.47 each on average. These counts move charge from anions to cations, so they compare only between sites with like neighbours, and to about 0.03 electron. In our tests an imbalance of under 0.2 electron followed the gradient poorly. In a few test crystals an s electron was worth about +3.6 mm/s of shift, and a p electron −0.4."]}, "run_times": {"this_property": ["r²SCAN single point with electric field gradients (78 atoms, 48 k-points): 33 s on 16 vCPUs (AMD EPYC).", "r²SCAN single point (78 atoms, 48 k-points): 64 s on 16 vCPUs (AMD EPYC).", "Together these used 26 vCPU-minutes."]}}